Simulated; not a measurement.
{"material": "P6₂22 NbGe₂(0001) on Pm-3n Cr₃Si(110)", "family": "joints between two conductors", "design": {"substrate": "Cr3Si", "film": "NbGe2", "fit": 1}, "method": "One abrupt interface between two stoichiometric slabs in vacuum, at 0 K, with the film strained to the substrate. Indices are on the axes of each space group's standard setting. Each crystal was relaxed beforehand in r²SCAN+rVV10 in VASP. The learned potential PET-MAD ranked its faces and endings, and with D3 chose the arrangement, and but for magnetic metals and some other magnets set the film's thinning and inner displacements and each slab's far face, which DFT holds as they are. r²SCAN+rVV10 in our DFT code (PAW, 480 eV, dipole correction) relaxed up to 6 Å on each side of the interface, and the same atoms of each slab alone, for up to three pairs of endings. The values are those of the pair with the highest work of separation less the cost of its two cuts, which is the potential's less what the bare slabs gain in DFT.", "check_against_measurements": {"summary": "The works were compared with published values for 30 pairs. The 6 pairs of solid elements, whose values rest on estimated surface energies, were 0.27 J/m² off (root mean square), but the 24 of a metal on a carbide, nitride or boride, mostly measured as liquid drops and then raised by 28% (the median by which the solid metals' calculated surface energies exceed their liquids' measured surface tensions), were 1.3 J/m² too high on average, and their differences hardly beat predicting none (1.15 against 1.26 J/m²). The work functions of 41 faces, nearly all of elements, were 0.31 eV off, and 0.11 eV too low on average. Works between other compounds, and the distance, are unchecked. About a fifth of the library was added after this comparison: most of its magnets, ordered alloys and semimetals, every crystal of over 24 atoms, and those with Pr, Nd or a noble gas.", "properties": {"work of separation": {"bar": "missed, with an error in a change of 1.18 J/m², against a bar of 0.45 and 1.44 for predicting no change", "least_change_taken_as_resolved": "1.45 J/m²"}, "contact potential": {"bar": "missed, with an error in a change of 0.41 eV, against a bar of 0.30 and 0.82 for predicting no change", "least_change_taken_as_resolved": "0.45 eV"}}}, "warnings": ["Nothing tests how far the two crystals would react in time, or whether this interface could be grown. Other faces, endings or oxygen contents can give very different values."], "caution": "Some of these results are doubtful; see the notes after them.", "substrate": {"formula": "Cr3Si", "space_group": "Pm-3n", "lattice_lengths_A": [4.466, 4.466, 4.466], "face": "(110)", "cells_in_the_ending": 1, "outer_planes_before_relaxing": "Cr₂, Cr₂ at 0.8 Å, Cr₂ at 1.6 Å, Si₂ at 2.4 Å", "on_the_relaxed_bare_face": "each element's outermost atom lies at a depth of 0.0 Å for Cr and 2.3 Å for Si", "bare_work_function_eV": 4.22}, "film": {"formula": "NbGe2", "space_group": "P6_222", "lattice_lengths_A": [4.957, 4.957, 6.768], "face": "(0001)", "cells_in_the_ending": 1, "outer_planes_before_relaxing": "NbGe₂, NbGe₂ at 2.3 Å", "on_the_relaxed_bare_face": "each element's outermost atom lies at a depth of 0.0 Å for Ge and 0.9 Å for Nb", "note": "The lattice lengths are the unstrained crystal's, and the bare levels the strained film's.", "bare_work_function_eV": 4.45}, "fit": "5 cells of NbGe₂(0001) on 4 of Cr₃Si(110), with [1-100] along [001], in 112.8 Å² and 218 atoms; the film is strained by +4.0% and +1.9% in the plane and −1.2% along its normal", "values": {"work_of_separation_J_per_m2": 4.4, "shortest_distance_across_A": 2.3, "contact_potential_eV": 0.23}, "standard_errors": {}, "definitions": {"work_of_separation_J_per_m2": "The energy to part the interface into two relaxed slabs, with the film still strained.", "shortest_distance_across_A": "The shortest distance between an atom of the substrate and one of the film.", "contact_potential_eV": "The film's work function less the substrate's, on the bare faces that join."}, "search": ["the learned potential PET-MAD, with D3's dispersion, relaxed 30 placings of 3 pairs of endings, and has a work of separation of 4.63 J/m² for this one", "Cr₃Si ends, before relaxing and in one cell of its face, in Cr₂, Cr₂ at 0.8 Å, Cr₂ at 1.6 Å, Si₂ at 2.4 Å", "NbGe₂ ends, before relaxing and in one cell of its face, in NbGe₂, NbGe₂ at 2.3 Å", "NbGe₂ is chiral, and the search may have laid it in either hand"], "other_endings": ["in the same DFT with Cr₃Si ending in Si, Cr₂ at 0.8 Å, Cr₂ at 1.6 Å, Cr₂ at 2.4 Å (the cut goes through a plane of Si₂, and leaves it partly filled, with Si), which ranks 1.10 J/m² behind: contact potential −0.32 eV and work of separation 3.28 J/m², with a bare work function of 4.77 eV for Cr₃Si and Ge–Si nearest across (its joined cell's furthest atom, of Ge, moved 1.94 Å; less sure, for a rearranged joined cell and a rearranged bare slab)"], "bonding": "shortest distance across 2.30 Å (Nb–Cr, the film's atom first); contacts within 1.17 times their covalent radii and 0.7 Å of both atoms' shortest: Nb–Cr 12.4 per nm² at 2.30–3.24 Å, Ge–Cr 31.0 per nm² at 2.33–2.99 Å", "structure": {"cell_A": [[-8.932, 0.0, 0.0], [-4.466, -12.632, 0.0], [0.0, 0.0, 38.4]], "symbols": "Si Si Cr Cr Cr Cr Cr Cr Si Si Cr Cr Cr Cr Cr Cr Si Si Cr Cr Cr Cr Cr Cr Si Si Cr Cr Cr Cr Cr Cr Si Si Cr Cr Cr Cr Cr Cr Si Si Cr Cr Cr Cr Cr Cr Si Si Cr Cr Cr Cr Cr Cr Si Si Cr Cr Cr Cr Cr Cr Si Si Cr Cr Cr Cr Cr Cr Si Si Cr Cr Cr Cr Cr Cr Si Si Cr Cr Cr Cr Cr Cr Si Si Cr Cr Cr Cr Cr Cr Si Si Cr Cr Cr Cr Cr Cr Si Si Cr Cr Cr Cr Cr Cr Si Si Cr Cr Cr Cr Cr Cr Si Si Cr Cr Cr Cr Cr Cr Nb Ge Ge Nb Ge Ge Nb Ge Ge Nb Ge Ge Nb Ge Ge Nb Ge Ge Nb Ge Ge Nb Ge Ge Nb Ge Ge Nb Ge Ge Nb Ge Ge Nb Ge Ge Nb Ge Ge Nb Ge Ge Nb Ge Ge Nb Ge Ge Nb Ge Ge Nb Ge Ge Nb Ge Ge Nb Ge Ge Nb Ge Ge Nb Ge Ge Nb Ge Ge Nb Ge Ge Nb Ge Ge Nb Ge Ge Nb Ge Ge Nb Ge Ge Nb Ge Ge Nb Ge Ge", "substrate_atoms": 128, "positions_from_the_learned_potential_A": [[-8.93, -6.33, 6.89], [-6.7, -3.14, 6.89], [-6.7, -0.74, 7.57], [-8.93, -2.41, 7.57], [-7.82, -4.74, 8.4], [-5.58, -4.74, 8.4], [-6.7, -2.32, 9.16], [-8.93, -0.84, 9.15], [-8.93, -3.15, 9.95], [-6.7, -6.32, 9.95], [-6.7, -3.96, 10.73], [-8.93, -5.52, 10.73], [-7.82, -1.58, 11.53], [-5.58, -1.58, 11.53], [-6.7, -5.53, 12.31], [-8.93, -3.95, 12.31], [-8.93, -6.32, 13.1], [-6.7, -3.16, 13.1], [-6.7, -0.79, 13.9], [-8.93, -2.37, 13.9], [-7.82, -4.73, 14.67], [-5.57, -4.73, 14.66], [-6.71, -2.35, 15.46], [-8.92, -0.82, 15.48], [-8.93, -3.19, 16.27], [-6.69, -6.32, 16.15], [-6.69, -3.94, 17.03], [-8.92, -5.54, 17.1], [-7.8, -1.63, 17.84], [-5.64, -1.65, 17.82], [-6.59, -5.51, 18.38], [-8.87, -4.13, 18.61], [-4.46, -6.33, 6.89], [-2.23, -3.14, 6.89], [-2.23, -0.74, 7.57], [-4.46, -2.41, 7.57], [-3.35, -4.74, 8.4], [-10.05, -4.74, 8.4], [-2.23, -2.32, 9.16], [-4.47, -0.84, 9.15], [-4.47, -3.15, 9.95], [-11.17, -6.32, 9.95], [-2.23, -3.96, 10.73], [-4.47, -5.52, 10.73], [-3.35, -1.58, 11.53], [-1.12, -1.58, 11.53], [-2.23, -5.53, 12.31], [-4.47, -3.95, 12.31], [-4.47, -6.32, 13.1], [-2.23, -3.16, 13.1], [-2.23, -0.81, 13.89], [-4.47, -2.36, 13.89], [-3.34, -4.74, 14.67], [-10.04, -4.74, 14.67], [-2.22, -2.39, 15.49], [-4.49, -0.8, 15.45], [-4.45, -3.16, 16.21], [-11.15, -6.3, 16.22], [-2.21, -4.0, 17.17], [-4.44, -5.49, 17.07], [-3.3, -1.7, 17.82], [-1.14, -1.65, 17.84], [-2.25, -5.7, 18.62], [-4.37, -3.88, 18.54], [-4.46, -0.02, 6.89], [-6.7, -9.45, 6.89], [-6.7, -7.06, 7.57], [-8.93, -8.73, 7.57], [-7.82, -11.05, 8.4], [-5.58, -11.05, 8.4], [-6.7, -8.63, 9.16], [-8.93, -7.16, 9.15], [-8.93, -9.47, 9.95], [-2.23, -0.0, 9.95], [-6.7, -10.27, 10.73], [-8.93, -11.83, 10.73], [-7.82, -7.9, 11.53], [-5.58, -7.89, 11.53], [-6.7, -11.84, 12.31], [-8.93, -10.26, 12.31], [-4.47, 0.0, 13.1], [-6.7, -9.47, 13.1], [-6.7, -7.11, 13.86], [-8.93, -8.68, 13.88], [-7.82, -11.05, 14.67], [-5.59, -11.06, 14.67], [-6.7, -8.67, 15.45], [-8.93, -7.13, 15.43], [-8.94, -9.47, 16.22], [-2.24, -0.04, 16.18], [-6.71, -10.23, 17.08], [-8.94, -11.81, 17.02], [-7.81, -7.86, 17.75], [-5.59, -7.86, 17.76], [-6.64, -11.93, 18.38], [-8.95, -10.14, 18.57], [-8.93, -0.02, 6.89], [-11.16, -9.45, 6.89], [-11.16, -7.06, 7.57], [-4.46, -8.73, 7.57], [-12.28, -11.05, 8.4], [-10.05, -11.05, 8.4], [-11.16, -8.63, 9.16], [-4.47, -7.16, 9.15], [-4.47, -9.47, 9.95], [-6.7, -0.0, 9.95], [-11.16, -10.27, 10.73], [-4.47, -11.83, 10.73], [-3.35, -7.9, 11.53], [-10.05, -7.89, 11.53], [-11.16, -11.84, 12.31], [-4.47, -10.26, 12.31], [0.0, 0.0, 13.1], [-11.16, -9.47, 13.1], [-11.16, -7.11, 13.88], [-4.47, -8.68, 13.88], [-12.28, -11.06, 14.68], [-10.06, -11.05, 14.68], [-11.17, -8.66, 15.47], [-4.46, -7.11, 15.44], [-4.48, -9.48, 16.21], [-11.18, -12.62, 16.28], [-11.19, -10.2, 17.12], [-4.49, -11.82, 17.12], [-3.36, -7.89, 17.73], [-10.03, -7.89, 17.77], [-11.27, -11.77, 18.57], [-4.56, -10.12, 18.54], [-9.01, -7.22, 31.31], [-7.53, -9.77, 31.51], [-6.03, -7.19, 31.51], [-6.79, -8.48, 29.23], [-8.25, -5.93, 29.24], [-5.32, -11.04, 29.25], [-6.78, -11.01, 27.03], [-8.28, -8.49, 27.03], [-5.29, -8.47, 27.03], [-9.02, -7.21, 24.79], [-7.53, -9.71, 24.82], [-5.99, -7.19, 24.76], [-6.82, -8.5, 22.57], [-8.32, -5.85, 22.64], [-5.29, -11.06, 22.65], [-6.84, -10.81, 20.5], [-8.35, -8.45, 20.2], [-5.27, -8.57, 20.3], [-4.55, -9.75, 31.31], [-12.0, -12.3, 31.51], [-10.5, -9.72, 31.51], [-11.25, -11.01, 29.23], [-3.78, -8.45, 29.24], [-5.32, -0.94, 29.25], [-6.78, -0.9, 27.03], [-12.74, -11.02, 27.03], [-9.76, -11.0, 27.03], [-4.54, -9.7, 24.8], [-12.01, -12.34, 24.83], [-10.46, -9.7, 24.83], [-11.31, -10.98, 22.74], [-3.77, -8.45, 22.49], [-5.09, -1.0, 22.53], [-6.73, -0.8, 20.54], [-12.78, -11.23, 20.5], [-9.91, -10.91, 20.65], [-9.01, -2.17, 31.31], [-7.53, -4.72, 31.51], [-6.03, -2.14, 31.51], [-6.79, -3.43, 29.23], [-8.25, -0.87, 29.24], [-5.32, -5.99, 29.25], [-6.78, -5.96, 27.03], [-8.28, -3.44, 27.03], [-5.29, -3.42, 27.03], [-9.04, -2.19, 24.81], [-7.5, -4.66, 24.81], [-5.99, -2.16, 24.75], [-6.78, -3.43, 22.57], [-8.38, -0.93, 22.58], [-5.18, -5.9, 22.52], [-6.85, -6.28, 20.52], [-8.87, -2.15, 20.1], [-6.57, -3.36, 19.67], [-9.01, -12.27, 31.31], [-3.06, -2.19, 31.51], [-6.03, -12.24, 31.51], [-2.32, -0.91, 29.23], [-8.25, -10.98, 29.24], [-9.78, -3.46, 29.25], [-2.32, -3.43, 27.03], [-3.81, -0.92, 27.03], [-0.83, -0.89, 27.03], [-9.04, -12.29, 24.84], [-3.12, -2.26, 24.76], [-6.05, -12.27, 24.86], [-2.3, -0.89, 22.71], [-8.29, -11.03, 22.69], [-9.71, -3.45, 22.5], [-2.23, -3.51, 20.16], [-4.48, -0.06, 19.29], [-2.23, -0.9, 20.12], [-4.55, -4.69, 31.31], [-3.06, -7.25, 31.51], [-10.5, -4.66, 31.51], [-2.32, -5.96, 29.23], [-3.78, -3.4, 29.24], [-9.78, -8.52, 29.25], [-11.25, -8.48, 27.03], [-3.81, -5.97, 27.03], [-9.76, -5.94, 27.03], [-4.53, -4.69, 24.8], [-3.08, -7.2, 24.77], [-10.49, -4.69, 24.75], [-2.32, -5.96, 22.5], [-3.89, -3.46, 22.33], [-9.8, -8.45, 22.52], [-11.28, -8.59, 20.14], [-4.35, -6.2, 19.6], [-9.54, -6.0, 20.27]], "relaxed_positions_A": [[-8.93, -6.33, 6.89], [-6.7, -3.14, 6.89], [-6.7, -0.74, 7.57], [-8.93, -2.41, 7.57], [-7.82, -4.74, 8.4], [-5.58, -4.74, 8.4], [-6.7, -2.32, 9.16], [-8.93, -0.84, 9.15], [-8.93, -3.15, 9.95], [-6.7, -6.32, 9.95], [-6.7, -3.96, 10.73], [-8.93, -5.52, 10.73], [-7.82, -1.58, 11.53], [-5.58, -1.58, 11.53], [-6.7, -5.53, 12.31], [-8.93, -3.95, 12.31], [-8.93, -6.32, 13.1], [-6.7, -3.16, 13.1], [-6.7, -0.8, 13.91], [-8.93, -2.36, 13.91], [-7.81, -4.73, 14.68], [-5.58, -4.73, 14.67], [-6.7, -2.36, 15.47], [-8.93, -0.79, 15.49], [-8.93, -3.19, 16.3], [-6.69, -6.32, 16.18], [-6.68, -3.93, 17.04], [-8.91, -5.55, 17.09], [-7.81, -1.61, 17.87], [-5.61, -1.65, 17.83], [-6.63, -5.49, 18.42], [-8.85, -4.15, 18.65], [-4.46, -6.33, 6.89], [-2.23, -3.14, 6.89], [-2.23, -0.74, 7.57], [-4.46, -2.41, 7.57], [-3.35, -4.74, 8.4], [-10.05, -4.74, 8.4], [-2.23, -2.32, 9.16], [-4.47, -0.84, 9.15], [-4.47, -3.15, 9.95], [-11.17, -6.32, 9.95], [-2.23, -3.96, 10.73], [-4.47, -5.52, 10.73], [-3.35, -1.58, 11.53], [-1.12, -1.58, 11.53], [-2.23, -5.53, 12.31], [-4.47, -3.95, 12.31], [-4.47, -6.32, 13.1], [-2.23, -3.16, 13.1], [-2.23, -0.81, 13.9], [-4.47, -2.36, 13.89], [-3.33, -4.74, 14.69], [-10.04, -4.74, 14.69], [-2.22, -2.4, 15.5], [-4.48, -0.79, 15.47], [-4.45, -3.18, 16.22], [-11.16, -6.29, 16.27], [-2.21, -3.99, 17.18], [-4.45, -5.49, 17.1], [-3.32, -1.7, 17.81], [-1.09, -1.62, 17.86], [-2.25, -5.67, 18.64], [-4.4, -3.84, 18.58], [-4.46, -0.02, 6.89], [-6.7, -9.45, 6.89], [-6.7, -7.06, 7.57], [-8.93, -8.73, 7.57], [-7.82, -11.05, 8.4], [-5.58, -11.05, 8.4], [-6.7, -8.63, 9.16], [-8.93, -7.16, 9.15], [-8.93, -9.47, 9.95], [-2.23, -0.0, 9.95], [-6.7, -10.27, 10.73], [-8.93, -11.83, 10.73], [-7.82, -7.9, 11.53], [-5.58, -7.89, 11.53], [-6.7, -11.84, 12.31], [-8.93, -10.26, 12.31], [-4.47, 0.0, 13.1], [-6.7, -9.47, 13.1], [-6.7, -7.12, 13.88], [-8.94, -8.68, 13.9], [-7.82, -11.05, 14.68], [-5.59, -11.06, 14.68], [-6.7, -8.69, 15.46], [-8.94, -7.11, 15.46], [-8.94, -9.46, 16.26], [-2.25, -0.03, 16.21], [-6.72, -10.23, 17.1], [-8.94, -11.8, 17.03], [-7.79, -7.85, 17.78], [-5.61, -7.86, 17.79], [-6.68, -11.93, 18.4], [-8.98, -10.16, 18.63], [-8.93, -0.02, 6.89], [-11.16, -9.45, 6.89], [-11.16, -7.06, 7.57], [-4.46, -8.73, 7.57], [-12.28, -11.05, 8.4], [-10.05, -11.05, 8.4], [-11.16, -8.63, 9.16], [-4.47, -7.16, 9.15], [-4.47, -9.47, 9.95], [-6.7, -0.0, 9.95], [-11.16, -10.27, 10.73], [-4.47, -11.83, 10.73], [-3.35, -7.9, 11.53], [-10.05, -7.89, 11.53], [-11.16, -11.84, 12.31], [-4.47, -10.26, 12.31], [0.0, 0.0, 13.1], [-11.16, -9.47, 13.1], [-11.16, -7.11, 13.9], [-4.47, -8.67, 13.89], [-12.28, -11.05, 14.69], [-10.06, -11.05, 14.69], [-11.17, -8.68, 15.48], [-4.46, -7.1, 15.46], [-4.48, -9.48, 16.24], [-11.17, -12.61, 16.3], [-11.19, -10.2, 17.14], [-4.49, -11.84, 17.11], [-3.37, -7.88, 17.75], [-10.03, -7.87, 17.81], [-11.26, -11.81, 18.58], [-4.54, -10.14, 18.57], [-9.04, -7.21, 31.36], [-7.55, -9.76, 31.56], [-6.05, -7.18, 31.56], [-6.81, -8.48, 29.27], [-8.27, -5.92, 29.29], [-5.34, -11.04, 29.29], [-6.81, -11.0, 27.08], [-8.3, -8.49, 27.07], [-5.32, -8.46, 27.07], [-9.05, -7.21, 24.81], [-7.59, -9.71, 24.86], [-6.0, -7.18, 24.8], [-6.81, -8.5, 22.61], [-8.33, -5.84, 22.66], [-5.33, -11.05, 22.67], [-6.87, -10.82, 20.52], [-8.36, -8.44, 20.22], [-5.31, -8.58, 20.29], [-4.57, -9.74, 31.36], [-12.02, -12.29, 31.56], [-10.52, -9.71, 31.56], [-11.27, -11.0, 29.27], [-3.81, -8.45, 29.29], [-5.34, -0.93, 29.29], [-6.81, -0.9, 27.08], [-12.76, -11.01, 27.07], [-9.78, -10.99, 27.07], [-4.54, -9.71, 24.83], [-12.06, -12.32, 24.88], [-10.48, -9.68, 24.87], [-11.34, -10.97, 22.78], [-3.83, -8.4, 22.51], [-5.17, -1.0, 22.58], [-6.74, -0.82, 20.54], [-12.76, -11.19, 20.52], [-9.97, -10.91, 20.67], [-9.04, -2.16, 31.36], [-7.55, -4.71, 31.56], [-6.05, -2.13, 31.56], [-6.81, -3.42, 29.27], [-8.27, -0.87, 29.29], [-5.34, -5.98, 29.29], [-6.81, -5.95, 27.08], [-8.3, -3.43, 27.07], [-5.32, -3.41, 27.07], [-9.07, -2.17, 24.83], [-7.56, -4.66, 24.84], [-6.01, -2.15, 24.79], [-6.81, -3.41, 22.59], [-8.37, -0.86, 22.62], [-5.18, -5.92, 22.53], [-6.86, -6.28, 20.56], [-8.87, -2.21, 20.17], [-6.57, -3.39, 19.7], [-9.04, -12.26, 31.36], [-3.09, -2.19, 31.56], [-6.05, -12.24, 31.56], [-2.34, -0.9, 29.27], [-8.27, -10.97, 29.29], [-9.8, -3.46, 29.29], [-2.34, -3.42, 27.08], [-3.83, -0.91, 27.07], [-0.85, -0.88, 27.07], [-9.05, -12.29, 24.86], [-3.16, -2.24, 24.8], [-6.04, -12.26, 24.89], [-2.33, -0.87, 22.73], [-8.31, -11.01, 22.7], [-9.78, -3.47, 22.54], [-2.25, -3.52, 20.2], [-4.47, -0.09, 19.32], [-2.18, -0.91, 20.13], [-4.57, -4.68, 31.36], [-3.09, -7.24, 31.56], [-10.52, -4.66, 31.56], [-2.34, -5.95, 29.27], [-3.81, -3.39, 29.29], [-9.8, -8.51, 29.29], [-11.27, -8.47, 27.08], [-3.83, -5.96, 27.07], [-9.78, -5.94, 27.07], [-4.57, -4.67, 24.82], [-3.11, -7.2, 24.81], [-10.52, -4.68, 24.79], [-2.34, -5.97, 22.55], [-3.89, -3.44, 22.34], [-9.83, -8.47, 22.55], [-11.28, -8.59, 20.21], [-4.33, -6.2, 19.67], [-9.55, -6.02, 20.31]], "largest_force_eV_per_A": 0.051}, "notes_on_the_results": {"warnings": ["The joined cell has rearranged, moving an atom of Ge in NbGe₂ by 1.5 Å, and another search could end elsewhere.", "The crystals have begun to react or mix, and the values include that. These atoms have lost at least half of their shortest bonds to their own crystal, and are bonded to the other: 1 Ge of NbGe₂ (from Ge to Cr).", "Alone, the slab of NbGe₂ has rearranged, moving an atom of Ge by 1.6 Å. Its bare levels are that slab's, and the work is measured against it."]}, "run_times": ["structure search with the learned potential PET-MAD and D3 (218 atoms): 538 s on 16 vCPUs (AMD EPYC).", "r²SCAN+rVV10 relaxation of a slab in our DFT code, 6 runs (90 to 218 atoms): 270 to 1,521 s each on 16 vCPUs (Intel Xeon).", "r²SCAN+rVV10 single point of a slab in our DFT code, 2 runs (218 atoms): 340 to 783 s each on 60 vCPUs (AMD EPYC, Intel Xeon).", "r²SCAN+rVV10 single point of a slab in our DFT code, 3 runs (90 to 128 atoms): 230 to 553 s each on 16 vCPUs (Intel Xeon)."]}